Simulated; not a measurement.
{"what": "Modifying a surface, as before an etch: Se replaced by S, on a monolayer of WSe₂", "coverage": "16 exchanges in the cell, which is 10.6 per nm², or 1 for each (1×1) cell of the unreconstructed face", "series": "The coverage changes, through 1, 4, 8, 12 and 16 in the cell.", "method": "Plane-wave PAW DFT in our DFT code, with a smooth cutoff centred on 570 eV, a Γ-centred 3×3 mesh, a dipole correction, and Gaussian smearing of 0.02 eV, extrapolated to zero. Slabs and gases were relaxed in r²SCAN+rVV10. RPBE, rev-vdW-DF2 and HSE06 are single points on the r²SCAN+rVV10 structures and lattice, and of those only rev-vdW-DF2 has dispersion. The cell keeps the untreated lattice, so a modified layer can be strained. Energies have no zero-point, thermal or spin–orbit terms, and none is a barrier. Each slab's energy had a search for lower electronic states, spin-polarised ones included (a lighter one in HSE06). Each gas is the lowest of a few shapes, in each functional's own lowest spin, which needn't be the measured ground state.", "starting_surface": "W₁₆Se₃₂, over 150.9 Å². The sheet has the bulk crystal's lattice, and its lowest plane of atoms is held.", "search": "Basin hopping with short anneals, on the learned potential PET-MAD-S (1.6), which has no spin, tried 45,793 structures, with the added atoms on the surface, in its bonds and beneath it. The lowest structures on like materials and at a lower coverage (repeated at other sites) were also tried here, first on a learned potential. The surface's own atoms could move, but none was added or lost beyond the exchange, which fixes only the net composition. A structure didn't count if a molecule had come off, if two like added atoms had bonded, if one lay among the held atoms, or if it stood over 6 Å above the starting top. DFT calculated 1 of them and relaxed 1, with PET-MAD-S choosing the optimiser's steps. The lowest in this cell needn't be the real surface's form, nor one that it can reach.", "known_errors": "This surface's values haven't been checked against measurements. On elemental metals, r²SCAN+rVV10 overbound 14 measured adatoms by a mean 12% of their bonds (0.41 eV), and RPBE erred by 5%. Against nine measured enthalpies of reactions among main-group gases, the bare electronic energies were off by a mean 2% (0.16 eV) in r²SCAN+rVV10, 8% in RPBE, 5% in rev-vdW-DF2 and 2% in HSE06. Against four of tungsten's fluorides, which also lack spin–orbit coupling, r²SCAN+rVV10 overbound by a mean 7% (0.9 eV). Removal energies haven't been checked against measurements, and aren't etch rates. They can jump by several eV between coverages, with how well the hole heals. Of about 1,600 whose remaining atoms another calculation also reached, a fifth were over 10% lower with the rest in its lowest known form. RPBE's removal energies can be far below the others'. In one test each on Si, TiN and HfO₂, relaxing the slabs in RPBE at its own volume raised them by 1, 5 and 19% (up to 0.65 eV), which closed under a fifth of that difference. A second search, twice as hard and from another seed, ended over 0.05 eV a cell above or below the first in 3 of 78 plain overlayers, and in 33 of 76 rebuilt layers. Those 33 differed by a median 3% of the mean reaction energy (0.04 eV), and four by over 10%. On the same structures and one k-point, VASP differed from our DFT code by a mean 0.7% in both 173 reaction energies (0.01 eV) and 100 removal energies (0.03 eV).", "lowest_structure_in_r²SCAN+rVV10": "The added atoms lie on the surface, and break none of its back bonds.", "reaction_energies_eV (negative is downhill)": [{"reaction": "Se(surface) + H₂S(g) → S(surface) + H₂Se(g)", "mean_from_the_starting_surface": {"r²SCAN+rVV10": 0.1, "RPBE": 0.04, "rev-vdW-DF2": 0.07, "HSE06": 0.13}, "methods_on_its_sign": "they agree", "mean_from_12_to_16_in_the_cell": {"r²SCAN+rVV10": 0.15, "RPBE": 0.09, "rev-vdW-DF2": 0.12, "HSE06": 0.18}}, {"reaction": "Se(surface) + 1/2 S₂(g) → S(surface) + 1/2 Se₂(g)", "mean_from_the_starting_surface": {"r²SCAN+rVV10": -0.29, "RPBE": -0.39, "rev-vdW-DF2": -0.34, "HSE06": -0.29}, "methods_on_its_sign": "they agree"}], "taking_off_an_atom": {"about": "The energy to take one atom of the surface into the gas, alone or with ligands from within 5 Å. PET-MAD-S ranked up to 12 unlike atoms that have enough within that reach, mostly with only their own and the nearest others, and DFT relaxed what the easiest of those left behind. That had no further search, so each value is an upper bound on its reaction's energy in this cell. A lone atom was taken from a modified site. Bonds and moves are net changes, since a like atom can drop into the hole. Only these products were tried.", "from_the_starting_surface": [{"leaves_as": "Se(g)", "its_unpaired_electrons_in_r²SCAN+rVV10": 2, "energy_eV": {"r²SCAN+rVV10": 5.79, "RPBE": 4.7, "rev-vdW-DF2": 5.65, "HSE06": 5.54}, "methods_on_the_sign": "they agree", "bonds_cut": {"Se–W": 3}, "atoms_tried": 1, "largest_move_of_the_rest_Å": 0.08}]}, "the_modified_layer": {"about": "All in r²SCAN+rVV10, as means over each group. For the surface's own atoms, two numbers are the values before and after the modification. Bonds are judged by distance. A back bond joins two of the starting surface's atoms, other than H and terminal groups, and counts as broken once it's 25% longer or another atom has gone into it. ICOHP (more negative for a stronger covalent bond, and not a bond energy) and the bond order ICOBI come from our DFT code's own, still provisional projection, and compare only between bonds of the same elements. Bader's charges are left out where their basins are in doubt. Löwdin's depend on the projection, and show only trends.", "added_atoms": [{"atoms": "16 S, bonded to 3 W", "height_over_those_Å": 1.51, "Bader_charge_e": -0.76, "Löwdin_charge_e": -0.16, "S–W": {"length_Å": 2.429, "ICOHP_eV": -3.68, "ICOBI": 0.66}}], "lowest_and_highest_added_atom_over_the_starting_top_Å": [-0.15, -0.15], "mean_distance_to_the_nearest_like_added_atom_Å": {"S": 3.3}, "the_surface's_atoms": [{"atoms": "16 W, bonded to 3 S of the added atoms", "rise_Å": 0.01, "Bader_charge_e": [1.18, 1.35], "change_of_Löwdin_charge_e": 0.09, "back_bonds_an_atom": {"before": 6.0, "kept": 3.0, "lost_in_the_exchange": 3.0}, "kept_back_bonds": {"to": "Se", "length_Å": [2.53, 2.536], "ICOHP_eV": [-3.38, -3.35], "ICOBI": [0.654, 0.657]}}], "broken_back_bonds_in_the_cell": 0}, "levels_eV": {"about": "The edges are the highest filled and lowest empty levels on the mesh, from the vacuum over the top face.", "edges": {"r²SCAN+rVV10": {"before": {"whole_slab": [-5.35, -3.65]}, "after": {"whole_slab": [-5.91, -4.52]}}, "HSE06": {"before": {"whole_slab": [-5.48, -3.44]}, "after": {"whole_slab": [-6.13, -4.36]}}}, "rise_of_the_vacuum_level_over_the_held_atoms'_potential": {"r²SCAN+rVV10": 0.71, "RPBE": 0.73, "rev-vdW-DF2": 0.71, "HSE06": 0.74}}, "other_structures": {"others_that_r²SCAN+rVV10_relaxed_to_within_0.01_to_0.2_eV_a_cell": 0}, "structure": {"about": "Relaxed in r²SCAN+rVV10, in Cartesian Å, and without its 0 deepest atoms.", "cell": [[13.2, 0.0, 0.0], [-6.6, 11.431, 0.0], [0.0, 0.0, 23.0]], "added": ["S 8.25 6.67 5.19", "S 8.25 0.95 5.19", "S 6.60 3.81 5.19", "S 4.95 6.67 5.19", "S 9.90 3.81 5.19", "S 3.30 9.53 5.19", "S 1.65 6.67 5.19", "S 0.00 9.53 5.19", "S -1.65 6.67 5.19", "S 6.60 9.53 5.19", "S -3.30 9.53 5.19", "S 4.95 0.95 5.19", "S 11.55 0.95 5.19", "S 0.00 3.81 5.18", "S 3.30 3.81 5.18", "S 1.65 0.95 5.18"], "others": ["W 8.25 4.76 3.68", "W 3.30 7.62 3.68", "W 1.65 10.48 3.68", "W 6.60 1.91 3.68", "W 9.90 1.91 3.68", "W 6.60 7.62 3.68", "W -3.30 7.62 3.68", "W 4.95 4.76 3.68", "W 0.00 7.62 3.68", "W -1.65 4.76 3.68", "W 4.95 10.48 3.68", "W 1.65 4.76 3.68", "W -1.65 10.48 3.68", "W -4.95 10.48 3.68", "W 0.00 1.90 3.68", "W 3.30 1.91 3.68", "Se 8.25 0.95 2.00", "Se 8.25 6.67 2.00", "Se 6.60 3.81 2.00", "Se 4.95 6.67 2.00", "Se 9.90 3.81 2.00", "Se 3.30 9.53 2.00", "Se -1.65 6.67 2.00", "Se 0.00 9.53 2.00", "Se 3.30 3.81 2.00", "Se 1.65 6.67 2.00", "Se -3.30 9.53 2.00", "Se 11.55 0.95 2.00", "Se 6.60 9.53 2.00", "Se 4.95 0.95 2.00", "Se 0.00 3.81 2.00", "Se 1.65 0.95 2.00"]}, "run_times": ["r²SCAN+rVV10 relaxation of the starting surface in our DFT code, with other functionals' single points (48 atoms): 1,928 s on 16 vCPUs (AMD EPYC 9755).", "r²SCAN+rVV10 relaxations of a gas in our DFT code, with other functionals' single points, 5 runs (1 to 3 atoms): 191 to 1,272 s each on 8 vCPUs (AMD EPYC, AMD EPYC 9755).", "relaxations with the treatment undone, on the learned potential PET-MAD-S (1.6): 53 s on 16 vCPUs (AMD EPYC 9755).", "r²SCAN+rVV10 relaxations of the surfaces that products leave behind, in our DFT code, with other functionals' single points (47 atoms): 2,193 s on 16 vCPUs (AMD EPYC 9755).", "HSE06 single points in our DFT code, from r²SCAN+rVV10's states, 2 runs (47 to 48 atoms): 45 to 90 s each on one H100.", "basin hopping on the learned potential PET-MAD-S (1.6), 2 runs (48 atoms): 4,548 to 6,028 s each on 16 vCPUs (AMD EPYC 9755).", "r²SCAN+rVV10 relaxations of a coverage's candidates in our DFT code, with other functionals' single points (48 atoms): 1,555 s on 16 vCPUs (AMD EPYC 9755).", "relaxations with a learned potential, and not DFT (48 atoms): 1 s on one shared H100.", "a look for atoms to remove, on the learned potential PET-MAD-S (1.6): 1 s on 16 vCPUs (AMD EPYC 9755)."]}